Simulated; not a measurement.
{"formula": "Gd6Co2Ga", "space_group": "Immm", "property": "electric field gradients and quadrupole couplings", "method": {"name": "r²SCAN", "program": "dft", "known_error": "In our tests on 74 crystals, none a known magnet or with a U, 83 quadrupole couplings lay typically 10% from the measured ones, but small ones can be far off, and in four salts with nearly degenerate d orbitals Fe's Mössbauer splittings were mostly 1.6 to 3 times too large."}, "notes": ["The gradients are for atoms at rest. Vzz is the tensor's principal value of largest size. A coupling is the size of eQVzz/h, for the isotope's tabulated quadrupole moment Q (Stone, IAEA, INDC(NDS)-0833, 2021). A site's number counts its element's sites in the structure's order.", "Spin–orbit coupling is left out, which can move the gradients at and beside Gd. In our tests it moved some heavy elements' by next to nothing, and Bi's in Bi₂Se₃ by over half.", "The gradient at Gd1, Gd2 and Gd3 is less sure than the known error says: in our tests on three metals, Gd's was 0.4 to 1.6 times the measured one.", "The gradients are those of the magnetic state, whose order, uneven filling of the orbitals or slight distortion can give a site a gradient or an asymmetry that the structure's symmetry forbids. Where it makes a site's atoms differ, the largest is given. An NQR line leaves out the hyperfine field of that order, which would split it.", "The remaining notes are on the crystal's structure and ground state.", "r²SCAN puts the magnetic metals Cr, Fe and Co too low in energy beside many of their compounds, so one that has been made can seem unstable, most of all where that element is among its competing phases.", "r²SCAN can give a metal moments that are too large, or that the real one lacks, and can choose the wrong order."], "caution": "Some of these results are doubtful; see the notes after them.", "structure": {"cell": {"a": 9.217, "b": 9.654, "c": 10.278}, "sites": [["Gd", "8l", 0, 0.3071, 0.235], ["Gd", "8m", 0.1862, 0, 0.1694], ["Gd", "8n", 0.285, 0.3181, 0], ["Co", "4g", 0, 0.1625, 0], ["Co", "4i", 0, 0, 0.3935], ["Ga", "2b", 0, 0.5, 0.5], ["Ga", "2d", 0.5, 0, 0.5]], "relaxed_in": "r²SCAN", "starting_structure": "a calculated one from the Open Quantum Materials Database"}, "values": {"sites": {"Gd1": {"Vzz_1e21_V_per_m2": 11.1, "asymmetry": 0.56, "isotope": "155Gd", "quadrupole_coupling_size_MHz": 341, "highest_NQR_line_MHz": 179}, "Gd2": {"Vzz_1e21_V_per_m2": -3.78, "asymmetry": 0.8, "isotope": "155Gd", "quadrupole_coupling_size_MHz": 116, "highest_NQR_line_MHz": 63.9}, "Gd3": {"Vzz_1e21_V_per_m2": -9.47, "asymmetry": 0.09, "isotope": "155Gd", "quadrupole_coupling_size_MHz": 291, "highest_NQR_line_MHz": 146}, "Co1": {"Vzz_1e21_V_per_m2": 1.2, "asymmetry": 0.5, "isotope": "59Co", "quadrupole_coupling_size_MHz": 12.2, "highest_NQR_line_MHz": 2.54}, "Co2": {"Vzz_1e21_V_per_m2": -2.56, "asymmetry": 0.15, "isotope": "59Co", "quadrupole_coupling_size_MHz": 26.0, "highest_NQR_line_MHz": 5.57}, "Ga1": {"Vzz_1e21_V_per_m2": -1.87, "asymmetry": 0.45, "Vzz_axis": "along c", "isotope": "69Ga", "quadrupole_coupling_size_MHz": 7.73, "highest_NQR_line_MHz": 3.99}, "Ga2": {"Vzz_1e21_V_per_m2": -0.5, "asymmetry": 0.83, "Vzz_axis": "along a", "isotope": "69Ga", "quadrupole_coupling_size_MHz": 2.08, "highest_NQR_line_MHz": 1.15}}}, "ground_state": {"method": "r²SCAN", "program": "dft", "energy_above_hull_meV_per_atom": 9, "magnetic_order": "antiferromagnetic", "kind_of_order_is_decided_in_this_method": false}, "notes_on_the_results": {"notes": ["At Ga2, a coarser mesh of k-points changes the gradient by 9%.", "By Löwdin's projections, Ga1's p orbital along the axis of Vzz holds 0.91 electrons, and the two across it 0.90 each on average; Ga2's p orbital along the axis of Vzz holds 0.87 electrons, and the two across it 0.85 each on average. These counts move charge from anions to cations, so they compare only between sites with like neighbours, and to about 0.03 electron. In our tests an imbalance of under 0.2 electron followed the gradient poorly.", "At Gd1, Gd2, Gd3, Co1 and Co2, a coarser mesh of k-points may change the gradient by up to a quarter, or by 0.04 × 10²¹ V/m² where it is small.", "Where the asymmetry is near 1, Vzz's sign and axis say little.", "The remaining notes are on the crystal's structure and ground state.", "The magnetic order is undecided, since the lowest states are too close to rank with confidence."]}, "run_times": {"this_property": ["r²SCAN single point with electric field gradients, 2 runs (36 atoms, spin-polarised): 4.5 min (54 k-points) and 13 min (120 k-points) on 16 vCPUs (AMD EPYC).", "r²SCAN single point (36 atoms, 96 k-points, spin-polarised): 11 min on 16 vCPUs (AMD EPYC).", "Together these used 7.5 vCPU-hours."]}}